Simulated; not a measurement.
{"formula": "Tl2AgIrCl6", "space_group": "Fm-3m", "property": "electric field gradients and quadrupole couplings", "method": {"name": "r²SCAN+rVV10", "program": "dft", "known_error": "In our tests on 74 crystals, 83 quadrupole couplings of various elements lay typically 10% from the measured ones, and within 25% four times in five, though small ones can be far off."}, "notes": ["The gradients are for atoms at rest. Vzz is the tensor's principal value of largest size. A coupling is the size of eQVzz/h, for the isotope's tabulated quadrupole moment Q (Stone, IAEA, INDC(NDS)-0833, 2021).", "Spin–orbit coupling is left out, which can move the gradients at and beside Tl and Ir. In our tests it moved some heavy elements' by next to nothing, and Bi's in Bi₂Se₃ by over half.", "The remaining notes are on the crystal's structure and ground state.", "r²SCAN+rVV10 puts Cu's and Ag's filled d levels too high, so such a compound's gap is typically 1 to 2 eV too narrow, and can close.", "With spin–orbit coupling a gap in r²SCAN+rVV10 is usually too narrow, so it needn't be nearer the real one than the gap without."], "structure": {"cell": {"a": 9.929}, "sites": [["Tl", "8c", 0.25, 0.25, 0.25], ["Ag", "4a", 0, 0, 0], ["Ir", "4b", 0.5, 0.5, 0.5], ["Cl", "24e", 0.2635, 0, 0]], "relaxed_in": "r²SCAN+rVV10", "starting_structure": "a calculated one from the Alexandria database"}, "values": {"sites": {"Tl": {"Vzz_1e21_V_per_m2": 0.0}, "Ag": {"Vzz_1e21_V_per_m2": 0.0}, "Ir": {"Vzz_1e21_V_per_m2": 0.0}, "Cl": {"Vzz_1e21_V_per_m2": 20.8, "asymmetry": 0.0, "Vzz_axis": "along ⟨100⟩ (along its bonds to Ag and Ir)", "isotope": "35Cl", "quadrupole_coupling_size_MHz": 41.0, "highest_NQR_line_MHz": 20.5}}}, "ground_state": {"method": "r²SCAN+rVV10", "program": "dft", "energy_above_hull_meV_per_atom": 18, "magnetic_order": "none"}, "notes_on_the_results": {"notes": ["Among the atoms of Cl, Vzz lies along 3 different directions.", "By Löwdin's projections, Cl's p orbital along the axis of Vzz holds 1.61 electrons, and the two across it 1.91 each on average. These counts move charge from anions to cations, so they compare only between sites with like neighbours, and to about 0.03 electron. In our tests such counts followed large changes of a gradient, but not always those of about 10%."]}, "run_times": {"this_property": ["r²SCAN+rVV10 single point with electric field gradients (10 atoms, 6×6×6 k-mesh): 20 s on 4 vCPUs (Intel Xeon).", "r²SCAN+rVV10 single point (10 atoms, 6×6×6 k-mesh): 13 s on 4 vCPUs (Intel Xeon).", "Together these used 2.2 vCPU-minutes."]}}